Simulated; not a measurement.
{"formula": "Ca2Ir4ZnP3", "space_group": "P-4m2", "property": "plasma frequency and Fermi velocity", "method": {"name": "r²SCAN", "program": "The DFT code and BoltzTraP2 26.3.1", "known_error": "In our tests on 28 metals, its plasma frequencies missed the measured ones by 13% in the median and were mostly too high, most of all in the magnets Fe and FeSn, at 1.7 and 2.6 times the measured."}, "notes": ["BoltzTraP2 interpolated the bands from 135 irreducible k-points. The sums over the Fermi surface are at 300 K, without spin–orbit coupling. The plasma frequency is Drude's, unscreened. All electrons are taken to have one mean free path λ, which isn't calculated. Correlations that make electrons heavier are left out."], "values": {"plasma_frequency_eV": 3.28, "rms_fermi_velocity_1e5_m_per_s": 5.02, "resistivity_times_mean_free_path_1e-16_ohm_m2": 24.8, "lowest_plasma_frequency_eV": 2.71, "highest_plasma_frequency_eV": 3.53, "resistivity_times_mean_free_path_along_best_axis_1e-16_ohm_m2": 21.7, "resistivity_times_mean_free_path_along_worst_axis_1e-16_ohm_m2": 35.0}, "structure": {"cell": {"a": 4.071, "c": 9.814}, "sites": [["Ca", "2g", 0, 0.5, 0.2547], ["Ir", "1a", 0, 0, 0], ["Ir", "1b", 0.5, 0.5, 0], ["Ir", "2g", 0, 0.5, 0.6369], ["Zn", "1c", 0.5, 0.5, 0.5], ["P", "1d", 0, 0, 0.5], ["P", "2g", 0, 0.5, 0.8655]], "relaxed_in": "r²SCAN", "starting_structure": "a calculated one from the Alexandria database"}, "ground_state": {"method": "r²SCAN", "program": "dft", "energy_above_hull_meV_per_atom": 58, "magnetic_order": "none"}, "notes_on_the_results": {"notes": ["The plasma frequency is 3.53 eV in the ab plane and 2.71 along c, with a root mean square of 3.28. On their own k-mesh, these sums have 0.27 states per eV and atom at the Fermi level.", "The resistivity times λ is 21.7 × 10⁻¹⁶ Ω m² in the ab plane and 35.0 along c, with a harmonic mean of 24.8."]}, "run_times": {"this_property": ["r²SCAN single point with band energies (10 atoms, 256 k-points, bands at 56 k-points): 23 s on 4 vCPUs (AMD EPYC).", "r²SCAN single point with band energies, 2 runs (10 atoms, 256 k-points): 13 s (bands at 135 k-points) and 23 s (bands at 320 k-points) on 16 vCPUs (AMD EPYC).", "BoltzTraP2, band interpolation and Boltzmann transport, 2 runs (10 atoms, 6 bands): 4 s (56 irreducible k-points) and 4 s (135 irreducible k-points) on 4 vCPUs (AMD EPYC).", "Together these used 12 vCPU-minutes."]}}